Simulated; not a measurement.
{"formula": "AuCrS2", "space_group": "R-3m", "property": "dielectric response", "method": {"name": "PBEsol+U (U = 2.8 eV on Cr) perturbation theory, at 0 K, in its magnetic order", "program": "dft", "known_error": "In our tests of PBEsol on magnetic insulators, nearly all with a U, the electronic permittivity was typically 17% above the measured one (17 crystals, whose mean errors ran from 5 to 40%), and the static one typically 15% off, mostly too high, and at worst by about 43% (19, many measured at room temperature)."}, "notes": ["The indices and the reflectance, at normal incidence, hold well below the gap and above the vibrations, and the polarisability is by Clausius and Mossotti's relation. A single permittivity is a mean over directions, and the single index and the reflectance follow from the mean electronic permittivity. The principal indices are listed lowest first, and the birefringence is their spread.", "Tensors have x along a and y in the plane of a and b, and a Born tensor is that of the atom at its site's listed position, with a row for each direction of the field.", "The listed frequencies are harmonic, at Γ and transverse, with each degenerate set given once. Stability away from Γ wasn't calculated.", "The values leave out spin–orbit coupling.", "The remaining notes are on the crystal's structure and ground state.", "With spin–orbit coupling a gap in r²SCAN is usually too narrow, so it needn't be nearer the real one than the gap without.", "r²SCAN can choose the wrong magnetic order, or give one to a crystal that really has none."], "caution": "Some of these results are doubtful; see the notes after them.", "structure": {"cell": {"a": 3.539, "c": 21.336}, "sites": [["Au", "3a", 0, 0, 0], ["Cr", "3b", 0, 0, 0.5], ["S", "6c", 0, 0, 0.1077]], "relaxed_in": "r²SCAN", "starting_structure": "a measured one from the Crystallography Open Database"}, "values": {"static_permittivity": 11.4, "electronic_permittivity": 10.7, "ionic_permittivity": 0.72, "refractive_index": 3.27, "principal_refractive_indices": [3.193, 3.193, 3.418], "birefringence": 0.226, "reflectance_below_the_gap": 0.283, "electronic_polarisability_Å3_per_formula_unit": 13.8, "static_permittivity_tensor": [[11.2, 0, 0], [0, 11.2, 0], [0, 0, 11.8]], "electronic_permittivity_tensor": [[10.2, 0, 0], [0, 10.2, 0], [0, 0, 11.7]], "born_charges_e": [{"site": "Au", "mean": 0.0, "tensor": [[-0.16, 0, 0], [0, -0.16, 0], [0, 0, 0.33]]}, {"site": "Cr", "mean": 1.78, "tensor": [[2.31, 0, 0], [0, 2.31, 0], [0, 0, 0.74]]}, {"site": "S", "mean": -0.89, "tensor": [[-1.07, 0, 0], [0, -1.07, 0], [0, 0, -0.53]]}], "infrared_active_frequencies_cm-1": [87, 228, 367, 433], "permittivity_that_each_adds": [0.13, 0.0, 0.55, 0.03], "other_optical_frequencies_cm-1": [255, 422], "highest_polar_longitudinal_frequency_cm-1": 435}, "ground_state": {"method": "r²SCAN", "program": "dft", "energy_above_hull_meV_per_atom": 0, "magnetic_order": "antiferromagnetic"}, "notes_on_the_results": {"notes": ["Perturbation theory here doesn't take r²SCAN with spin, so the crystal was relaxed again in PBEsol+U, with a U of 2.8 eV on Cr. These results are for that crystal, and the structure that is given is the one from which it began. The new cell is 1.6% smaller, and its gap on the k-mesh is 0.83 eV.", "Of the 0.72 that the ions add to the mean permittivity, 0.55 comes from the vibration at 367 cm⁻¹ (kinetic energy 50% S and 49% Cr) and 0.13 from that at 87 cm⁻¹ (37% Au, 34% Cr and 29% S). The polar vibrations' mean frequency, weighted by what each adds and taken over inverse squares, is 181 cm⁻¹.", "The lowest optical vibration's kinetic energy is 37% Au, 34% Cr and 29% S, and the highest one's 71% S and 23% Cr.", "With so narrow a gap the electronic permittivity can be far off.", "The structure's symmetry forbids piezoelectricity.", "The remaining notes are on the crystal's structure and ground state.", "Without a U, the gap in r²SCAN of a compound with moments on an open d shell can be several times too narrow."]}, "run_times": {"this_property": ["PBEsol+U single point, 3 runs (8 atoms, spin-polarised): from 5 s (100 k-points) to 14 s (392 k-points) on 4 vCPUs (AMD EPYC), summing to 30 s.", "PBEsol+U relaxation (8 atoms, 128 k-points, spin-polarised, 4 steps): 17 s on 4 vCPUs (AMD EPYC).", "PBEsol+U single point with band energies, 3 runs (8 atoms, 242 k-points, spin-polarised): from 12 s (bands at 25 k-points) to 17 s (bands at 89 k-points) on 4 vCPUs (AMD EPYC), summing to 42 s.", "PBEsol+U DFPT Γ-point phonons, permittivity and Born charges with their ground state (8 atoms, 121 k-points, 864-point k-mesh for the field's response in a reduced basis, spin-polarised): 6.7 min on 32 vCPUs (AMD EPYC).", "Together these used 3.7 vCPU-hours."]}}